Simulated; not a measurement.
{"formula": "SrRu2Ga5", "space_group": "Immm", "property": "Bader charges", "method": {"name": "r²SCAN, with Bader's analysis of the density", "program": "our DFT code", "known_error": "In our tests on over 100 crystals, our DFT code's and VASP's mean charges of an element differed by 0.01 e in the median, and by about 0.3 e at most, in perchlorates, where our DFT code's match a calculation with all the electrons."}, "notes": ["Sites are numbered by element in the order of the structure's list, and are given only where an element's atoms differ by 0.05 e or more.", "A Bader charge is not an oxidation state: in a salt it's usually smaller, and in an alloy it also counts how the atoms share the space.", "Our own script averages the atoms' charges, and gives any maximum of the density on a bond between two like atoms of a non-metal or metalloid to those atoms.", "Electrons between the atoms, as in an electride, count as an atom's unless the density has a maximum there."], "structure": {"cell": {"a": 3.986, "b": 7.122, "c": 10.48}, "sites": [["Sr", "2a", 0, 0, 0], ["Ru", "4j", 0.5, 0, 0.2707], ["Ga", "2d", 0.5, 0, 0.5], ["Ga", "8l", 0, 0.1965, 0.347]], "relaxed_in": "r²SCAN", "starting_structure": "a calculated one from the Alexandria database"}, "values": {"mean_charges_e": {"Sr": 1.37, "Ru": -0.97, "Ga": 0.11}, "charges_of_unlike_sites_e": {"Ga1": 0.17, "Ga2": 0.1}, "mean_basin_volumes_Å3": {"Sr": 19.1, "Ru": 21.3, "Ga": 17.4}}, "ground_state": {"method": "r²SCAN", "program": "our DFT code", "energy_above_hull_meV_per_atom": 114, "magnetic_order": "none"}, "run_times": {"this_property": ["Our DFT code, r²SCAN single point with Bader charges (8 atoms, 640 k-points): 45 s on 4 vCPUs (Intel Xeon)."]}}